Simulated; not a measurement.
{"formula": "MgRuGa5", "space_group": "P4/mmm", "property": "optical response and colour of a metal", "method": {"name": "r²SCAN", "program": "dft", "known_error": "In our tests on 21 metals, its reflectance near 633 nm missed the measured one by 4 percentage points in the median, but by 19 to 28 in copper, TiN and AuAl₂, and in an earlier test by 38 in VN."}, "notes": ["The spectrum is that of independent particles, without local fields or spin–orbit coupling. The free electrons' damping isn't calculated, but taken as 0.1 eV. The transitions between bands are smeared by 0.1 eV, and their lifetimes, which would smooth peaks and dips, are left out.", "A reflectance is a flat surface's at normal incidence, and the colour is that of its mirror reflection in daylight. They and ε are means over polarisations. The film is free-standing and has that mean ε, and the sunlight is AM1.5G. The sphere is far smaller than the wavelength, and a value for a range is a mean over photon energy. The dip is the lowest clear local minimum from 390 to 750 nm, and its place is only rough.", "The lowest plasmon is taken as the first energy at which ε₁ rises through zero with an ε₂ under 2, or under 5 if that zero is sharp. The strongest peak of energy loss can lie far higher. Over 8 eV ε₁ often grazes zero, so the plasmon can be many eV wide, and another zero could have counted. Its energy hasn't been tested against measurement."], "structure": {"cell": {"a": 4.487, "c": 5.854}, "sites": [["Mg", "1a", 0, 0, 0], ["Ru", "1b", 0, 0, 0.5], ["Ga", "1c", 0.5, 0.5, 0], ["Ga", "4i", 0, 0.5, 0.2839]], "relaxed_in": "r²SCAN", "starting_structure": "a calculated one from the Alexandria database"}, "values": {"unscreened_plasma_energy_of_free_electrons_eV": 4.71, "least_unscreened_plasma_energy_over_polarisations_eV": 4.58, "polarisation_of_plasmon_and_onset": "none, as they are those of the mean ε", "lowest_plasmon_eV": 14.81, "interband_onset_eV": null, "reflectance_percent": {"450 nm": 50, "550 nm": 62, "633 nm": 62, "650 nm": 61}, "permittivity_at_633_nm": {"ε1": -2.4, "ε2": 31}, "dip_in_reflectance": {"wavelength_nm": 430, "reflectance_percent": 48}, "interband_ε2": {"0.5 eV": 68, "0.75 eV": 45, "1 eV": 35, "1.25 eV": 33, "1.5 eV": 32, "2 eV": 30, "3 eV": 18, "5 eV": 8.3}, "plasmonic_quality_−ε1/ε2_at_633_nm": 0.07, "colour_CIELAB": {"L*": 83, "a*": -4, "b*": 10, "C*": 11}, "sunlight_absorbed_by_an_opaque_piece_percent": 38, "daylight_through_a_10_nm_film_percent": 17, "width_of_hyperbolic_range_eV": 0.0, "absorption_of_a_small_sphere_in_water_um2_per_um3": {"400 to 700 nm": 12, "700 to 1350 nm": 4.3}, "mean_interband_ε2_from_800_to_2500_nm": 40}, "ground_state": {"method": "r²SCAN", "program": "dft", "energy_above_hull_meV_per_atom": 108, "magnetic_order": "none"}, "notes_on_the_results": {"notes": ["The free electrons' plasma energy is 4.71 eV (4.8 across c and 4.6 along c). The mean ε₁ first rises through zero at 1.25 eV, but with an ε₂ of 34 that is too damped to count as a plasmon. The lowest zero that is sharp, or has little loss, is the plasmon at 14.81 eV.", "Up to 8 eV, the mean ε₂ of the transitions between bands has a local peak of 25 at 3.3 eV. It is already over 1 at 0.3 eV, the lowest energy that is looked at, so no onset is given. A clear window, in which it stays under 1 just above the plasmon, is looked for only where the plasmon lies under 5 eV.", "At 633 nm, by axis, ε is −4.3 + 30i across c and 1.5 + 35i along c.", "Between 0.5 and 5 eV, a small sphere of it in water absorbs with its most prominent peak at 2.72 eV, where its cross-section for each volume is 19 μm² per μm³ and ε is −0.28 + 15i for the polarisation that absorbs most. By 5 eV that cross-section has risen further, to 52. The sphere's plasmon needs ε₁ near −3.5 and a small ε₂.", "From 1.18 eV to 1.98 eV, ε₁ is negative for one polarisation and positive for another. But to count as hyperbolic it has to be larger in size than ε₂ in both, and no such range is 0.05 eV wide. Within that stretch it comes nearest at 1.52 eV, where ε is −5.5 + 33i across c and 5.4 + 30i along c."]}, "run_times": {"this_property": ["r²SCAN single point with independent-particle optics (7 atoms, 490 k-points, 245-point k-mesh for the optics, 88 bands, k·p interpolation between the k-points): 45 s on 4 vCPUs (Intel Xeon)."]}}